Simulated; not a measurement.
{"formula": "Cs2Pu2F7", "space_group": "Cmmm", "property": "relaxed structure and formation energy", "method": {"name": "r²SCAN+U (U = 1 eV on Pu)", "program": "dft", "known_error": "On 18 oxides and halides of Np and Pu in our tests, each left out of the fit of its elements' energies, it missed measured formation enthalpies by 0.04 eV per atom on average, but, partly against estimated enthalpies, it put some halides 0.05 to 0.27 too low."}, "notes": ["A learned potential took the relaxation's first steps, and DFT finished it. No distortion of lower symmetry was looked for, except any that an order of spins or orbitals brings, so the crystal may be unstable against one.", "The values with spin–orbit coupling rest on a further run, with no atom moved and the spins started along c. All the others leave it out.", "The hull is built from a list of measured and predicted phases of these elements, in the same method. Most of those were relaxed by a learned potential and then loosely by DFT, which in a few left the potential's cell as it was.", "The energies of the metals with a U, and of O₂, F₂ and Cl₂, each have a shift that is fitted to measured formation enthalpies.", "The density takes Pu's mass number as 244.", "The states at the Fermi level are averaged over about 0.1 eV.", "A label such as F1 counts that element's sites, in the structure's order.", "The formation energy is relative to bcc Cs, Pu's fitted energy and F₂'s fitted energy.", "Our list of phases has no other structure of this formula, so none was compared.", "The moments on plutonium are the spins alone, without the orbital moment, which opposes the spin and is usually as large or larger. The real moments on plutonium, and their order, may be quite different, and in many such metals they vanish. With five 5f electrons plutonium's real moment is about 1 μB at most, and with six it is zero, so a larger spin here doesn't mean a larger real moment.", "Plutonium has no stable isotope, so this crystal is radioactive.", "The formation energy isn't corrected for spin–orbit coupling.", "r²SCAN+U can choose the wrong magnetic order, or give one to a crystal that really has none."], "caution": "Some of these results are doubtful; see the notes after them.", "structure": {"cell": {"a": 7.95, "b": 8.816, "c": 6.76}, "sites": [["Cs", "4g", 0.2609, 0, 0], ["Pu", "4j", 0, 0.2252, 0.5], ["F", "2c", 0.5, 0, 0.5], ["F", "4k", 0, 0, 0.2928], ["F", "8m", 0.25, 0.25, 0.294]], "relaxed_in": "r²SCAN+U (U = 1 eV on Pu)", "before_relaxation": {"source": "a calculated one from the Alexandria database", "space_group": "Cmmm", "cell": {"a": 7.976, "b": 8.841, "c": 6.843}, "sites": [["Cs", "4g", 0.2605, 0, 0], ["Pu", "4j", 0, 0.2253, 0.5], ["F", "2c", 0.5, 0, 0.5], ["F", "4k", 0, 0, 0.2952], ["F", "8m", 0.25, 0.25, 0.2944]]}}, "values": {"formation_energy_eV_per_atom": -3.571, "energy_above_hull_meV_per_atom": 62, "band_gap_eV": 0.0, "states_at_fermi_level_per_eV_per_atom": 0.63, "unenhanced_sommerfeld_coefficient_mJ_per_K2_per_mol_of_atoms": 1.48, "density_g_per_cm3": 6.22, "volume_Å3_per_atom": 21.54, "magnetic_order": "ferromagnetic", "kind_of_order_is_decided_in_this_method": false, "net_moment_μB_per_formula_unit": 10.99, "band_gap_with_spin_orbit_eV": 0.0, "states_at_fermi_level_with_spin_orbit_per_eV_per_atom": 0.69, "dimensions_of_bonding": 3, "is_polar": false, "nearest_neighbours_Å": {"Pu–F": 2.42, "Cs–F": 2.87}, "neighbours": {"Cs": "6 F (2 at 2.87 and 4 at 2.97 Å) [2 more F at 3.88 Å]", "Pu": "7 F (1 at 2.42, 2 at 2.43 and 4 at 2.44 Å)", "F1": "2 Pu at 2.42 Å (180° apart)", "F2": "2 Pu at 2.43 Å (110° apart) and 2 Cs at 2.87 Å", "F3": "2 Pu at 2.44 Å (110° apart) and 2 Cs at 2.97 Å"}, "shortest_distances_of_other_pairs_Å": {"Cs–Cs": 3.8, "Pu–Pu": 3.97}, "lowest_mixture_of_other_formulas": [{"formula": "Cs2PuF5", "space_group": "Pnma", "share_of_atoms": 0.727, "formation_energy_eV_per_atom": -3.586, "structure_is_from": "Alexandria"}, {"formula": "PuF3", "space_group": "P6_3cm", "share_of_atoms": 0.242, "formation_energy_eV_per_atom": -4.229, "structure_is_by_analogy": true}, {"formula": "Pu", "share_of_atoms": 0.03}], "energy_above_that_mixture_meV_per_atom": 62}, "notes_on_the_results": {"notes": ["Through its 7 F, Pu shares edges with 3 Pu, and a corner with 1 Pu. That count leaves out Cs.", "The lowest calculated mixture of competing phases rests on the fitted energy of Pu, with which that metal's compounds can be off by 1 eV for each of its atoms. Alloys and other metal-rich compounds of Pu are left out in r²SCAN+U, and one of them might lower the mixture.", "The magnetic order is undecided, since the lowest states are too close to rank with confidence.", "Occupations of the f shells' natural orbitals, out of 1 for each spin, with U = 1 eV on Pu: Pu, majority 1.00 × 2, 0.99 × 2, 0.98, 0.49, 0.04 and minority 0.03, 0.02 × 2, 0.01 × 4. These 5f orbitals are found without spin–orbit coupling, which would mix them, so the real states are combinations of them.", "The electrons with a U may settle in several states, and this is the lowest that a search found in this cell.", "The crystal comes out as a metal with its U, which suits insulators: a U favours moments, and an order of charges or orbitals that would open a gap can be missed."]}, "run_times": {"relaxation_and_ground_state": ["The learned potential PET-OMat, first guess at the structure, which DFT may not use (11 atoms): 8 s on 4 vCPUs (AMD EPYC).", "r²SCAN+U single point, 7 runs (11 atoms, spin-polarised): from 11 s (32 k-points, light settings) to 39 s (128 k-points, light settings) on 4 vCPUs, summing to 2.9 min.", "r²SCAN+U single point, 12 runs (spin-polarised): from 14 s (22 atoms, 64 k-points, light settings) to 72 s (11 atoms, 392 k-points) on 16 vCPUs, summing to 5.8 min.", "r²SCAN+U search for the lowest filling of the orbitals, 2 runs (11 atoms, 3×3×3 k-mesh, spin-polarised, light settings): 21 s to 2.1 min each on 4 vCPUs.", "r²SCAN+U relaxation (11 atoms, 192 k-points, spin-polarised, 6 steps): 2.0 min on 16 vCPUs (Intel Xeon).", "r²SCAN+U single point with band energies, 2 runs (11 atoms, 392 k-points, spin-polarised): 66 s (bands at 16 k-points) and 90 s (bands at 188 k-points) on 16 vCPUs (Intel Xeon).", "r²SCAN+U single point with density of states (11 atoms, 108 k-points, 864-point k-mesh for the density of states, spin-polarised): 48 s on 16 vCPUs (Intel Xeon).", "r²SCAN+U+SOC single point with density of states (11 atoms, 108 k-points, 864-point k-mesh for the density of states): 6.5 min on 16 vCPUs (Intel Xeon).", "Together these used 5.1 vCPU-hours."]}}